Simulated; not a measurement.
{"formula": "ZnRh2Se4", "space_group": "Fd-3m", "property": "self-trapping of a carrier as a small polaron", "of": {"carrier": "electron"}, "method": {"name": "r²SCAN supercell at one k-point, searched from several distortions in PBEsol, with the carrier's self-interaction avoided by taking its energy from an orbital of the distorted, neutral cell and its forces from a run with a twentieth of it", "program": "VASP 6.6.1, with our DFT code for the permittivities", "known_error": "In 34 cases in oxides and halides, of which only three were free holes, it agreed with measurement on whether a carrier traps itself."}, "notes": ["A starting distortion around a single atom was calculated for Rh, and for no other element."], "structure": {"origin_choice": 2, "cell": {"a": 10.454}, "sites": [["Zn", "8a", 0.125, 0.125, 0.125], ["Rh", "16d", 0.5, 0.5, 0.5], ["Se", "32e", 0.2623, 0.2623, 0.2623]], "relaxed_in": "r²SCAN", "starting_structure": "a calculated one, made by putting other elements into a structure from the Materials Project or the Crystallography Open Database and relaxing it with the learned potential PET-OMat"}, "values": {"trapping_energy_eV": 0.0}, "ground_state": {"method": "r²SCAN", "program": "our DFT code", "energy_above_hull_meV_per_atom": 5, "magnetic_order": "none"}, "notes_on_the_results": {"notes": ["The supercell has 56 atoms, and its images lie 10.5 Å apart. In that cell, at one mean-value k-point, away from Γ, VASP relaxed two starting distortions with PBEsol, in which none bound the electron, and then the likeliest of them with r²SCAN. In r²SCAN, at that k-point, the undistorted cell's lowest empty orbital is 68% on Rh, 23% on Se and 9% on Zn, counting only what lies within spheres about the atoms, which would miss much of it if it is s-like.", "No self-trapped electron was found. From the likeliest starting structure it spread too far to count as localised in both functionals, even when the forces that it exerts on the atoms were artificially increased. So the trapping energy is given as 0. A large polaron, wider than the cell, isn't ruled out.", "The remaining notes are on the crystal's structure and ground state.", "At its size, the gap in r²SCAN is typically 20 to 40% too narrow, by our tests, and can be under half the real one."]}, "run_times": {"this_property": ["Our DFT code, r²SCAN single point (14 atoms, 3×3×3 k-mesh): 6 s on 4 vCPUs (AMD EPYC).", "Our DFT code, r²SCAN DFPT Γ-point phonons, permittivity and Born charges with their ground state (14 atoms, 5×5×5 k-mesh, further k-points of its own for the field's response): 72 s on 16 vCPUs (AMD EPYC)."]}}